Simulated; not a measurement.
{"formula": "AgCd2GaSe4", "space_group": "I-42m", "property": "point defect", "of": {"defect": "Co on Ga's site"}, "method": {"name": "DD-RSH-CAM supercell at one k-point, with the atoms held where r²SCAN+rVV10 left them after a search in PBEsol, and corrected for its size", "program": "VASP 6.6.1, with our DFT code for the band gap and the permittivities, and pydefect 0.10.1 for the correction", "known_error": "Only four levels of V to Ni in semiconductors were checked, which were 0.5 eV from measured ones on average and up to 1.2."}, "notes": ["Charges from +2 to −2 were calculated, in a supercell of 48 atoms whose images lie 11.2 Å apart. There, at one mean-value k-point, away from Γ, VASP relaxed 25 defect structures with PBEsol, and then, with r²SCAN+rVV10, the best at each charge that the defect held. A relaxation stops, often at its first step in the second functional, once it is predicted to gain under 4 meV more in the first or 8 meV in the second, and that gain is counted. One that runs out of steps may have up to 50 meV left. The size correction (after Kumagai and Oba) uses a static permittivity of 10.1 to 10.2 by axis.", "VASP then ran DD-RSH-CAM on four of the defect's structures and on the perfect cell, with the atoms held. Those are the states that were stable in r²SCAN or might become so, with any other spin that lay lowest in PBEsol but that neither of the two could hold, and the hybrid hasn't tested any other charge. The valence-band top is the perfect cell's highest level, moved by r²SCAN's step from its k-point to the true top, and the gap of 1.9 eV is DD-RSH-CAM's by our DFT code. DD-RSH-CAM's share of exact exchange falls from 100% at short range to 14% at long range, which is the inverse of the crystal's electronic permittivity, and is half way between at 0.4 Å.", "An electron that might trap itself beside it wasn't sought.", "The remaining notes are on the crystal's structure and ground state.", "r²SCAN+rVV10 puts Cu's and Ag's filled d levels too high, so such a compound's gap is typically 0.6 to 1.1 eV too narrow, and can close."], "caution": "Some of these results are doubtful; see the notes after them.", "values": {"stable_charges": null, "transition_levels": null}, "structure": {"cell": {"a": 6.053, "c": 11.533}, "sites": [["Ag", "2a", 0, 0, 0], ["Cd", "4d", 0, 0.5, 0.25], ["Ga", "2b", 0, 0, 0.5], ["Se", "8i", 0.2334, 0.2334, 0.383]], "relaxed_in": "r²SCAN+rVV10", "starting_structure": "a calculated one from the Alexandria database"}, "ground_state": {"method": "r²SCAN+rVV10", "program": "our DFT code", "energy_above_hull_meV_per_atom": 2, "magnetic_order": "none"}, "notes_on_the_results": {"notes": ["Its levels in DD-RSH-CAM aren't settled, since at a charge of +1 a carrier has a wide orbital, which in so small a cell gains up to 0.2 eV too much by exchange with itself.", "Counting from the valence-band top, the study from r²SCAN+rVV10's energies, in HSE06's gap of 1.4 eV, has (0/−1) at 0.59 eV. That puts (0/−1) 0.86 eV below HSE06's conduction-band bottom.", "These further numbers aren't settled. By DD-RSH-CAM's own states, at +2, +1, 0 and −1, (+1/−1) lies 0.16 eV above the valence-band top. The energy of so spread a hole depends on the cell. At its one k-point, the perfect crystal's highest filled level lies 0.20 eV below the valence-band top, and the hole gains up to 0.24 eV by exchange with itself."]}, "run_times": {"this_property": ["Our DFT code, r²SCAN DFPT permittivity and Born charges with their ground state (8 atoms, 5×5×5 k-mesh, further k-points of its own for the field's response): 40 s on 16 vCPUs (AMD EPYC).", "Our DFT code, RPA@r²SCAN dielectric matrix at one q-point with its ground state (8 atoms, 4 k-points, 881 empty bands, 150 eV screening cutoff): 19 s on 16 vCPUs (AMD EPYC).", "Our DFT code, DD-RSH-CAM single point (8 atoms, 75 k-points): 60 s on 16 vCPUs (AMD EPYC).", "Our DFT code, DD-RSH-CAM's screened stand-in single point with band energies (8 atoms, 75 k-points, bands at 1 k-point): 71 s on 16 vCPUs (AMD EPYC).", "Our DFT code, r²SCAN single point, 2 runs (8 atoms): 9 s (75 k-points) and 14 s (200 k-points) on 4 vCPUs (AMD EPYC).", "Our DFT code, r²SCAN single point with band energies, 3 runs (8 atoms, 5×5×5 k-mesh): from 10 s (bands at 3 k-points) to 25 s (bands at 70 k-points) on 4 vCPUs (AMD EPYC), summing to 47 s.", "Our DFT code, HSE06 single point with band energies (8 atoms, 75 k-points, bands at 1 k-point): 47 s on 16 vCPUs (AMD EPYC).", "Our DFT code, r²SCAN DFPT Γ-point phonons, permittivity and Born charges with their ground state (8 atoms, 5×5×5 k-mesh, further k-points of its own for the field's response): 67 s on 16 vCPUs (AMD EPYC).", "pydefect, finite-size charge corrections, 31 runs: 2 to 4 s each on 4 vCPUs, summing to 80 s.", "Its runs, timed or not, include those on the perfect crystal, and the semilocal search for the defect's structures."]}}